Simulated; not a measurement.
{"formula": "CsAgBeF4", "space_group": "P2_1/m", "property": "band gap", "method": {"name": "HSE06, without phonons or spin–orbit coupling, but for the values that name the coupling", "program": "dft"}, "notes": ["Coordinates of k are in the reciprocal axes of the conventional cell."], "values": {"band_gap_eV": 4.67, "gap_type": "indirect", "valence_top_at": "zone-boundary point k = (0.5, 0.5, 0)", "conduction_bottom_at": "Γ", "least_direct_gap_eV": 5.05, "least_direct_gap_at": "Γ", "band_gap_with_spin_orbit_eV": 4.6}, "structure": {"cell": {"a": 5.132, "b": 5.587, "c": 7.928, "beta": 97.2}, "sites": [["Cs", "2e", 0.2402, 0.25, 0.1212], ["Ag", "2e", 0.8202, 0.25, 0.4892], ["Be", "2e", 0.3521, 0.25, 0.6931], ["F", "2e", 0.3054, 0.25, 0.4945], ["F", "2e", 0.6515, 0.25, 0.7526], ["F", "4f", 0.2268, 0.021, 0.7583]], "relaxed_in": "r²SCAN", "starting_structure": "a calculated one from the Alexandria database"}, "ground_state": {"method": "r²SCAN", "program": "dft", "energy_above_hull_meV_per_atom": 1, "band_gap_eV": 3.18, "magnetic_order": "none"}, "notes_on_the_results": {"notes": ["The gap with spin–orbit coupling is HSE06's, less the 0.07 eV that the coupling takes from the gap in r²SCAN on this structure."], "on_the_method": {"known_error": "In our tests on ten ionic halides to which it gave 4 to 6 eV, HSE06 was 1.1 to 2.6 eV narrower than the measured band gap."}}, "run_times": {"this_property": ["HSE06 single point with band energies (14 atoms, 24 k-points, bands at 4 k-points): 20 s on 16 vCPUs (Intel Xeon).", "r²SCAN+SOC single point with band energies (14 atoms, 40 k-points, with a search for the band edges over many further k-points): 16 s on 16 vCPUs (Intel Xeon).", "Together these used 9.6 vCPU-minutes.", "Of these, the runs added for a study of the band edges with spin–orbit coupling (methods run: r²SCAN+SOC) used 4.3 vCPU-minutes.", "A calculation may also rest on runs that weren't added for it."]}}